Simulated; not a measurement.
{"formula": "Ar", "space_group": "P6_3/mmc", "property": "band gap", "method": {"name": "HSE06, without phonons or spin–orbit coupling, but for the values that name the coupling", "program": "dft", "known_error": "In our tests on crystals of molecules or rare-gas atoms, HSE06's gap was 2 to 4.6 eV narrower than our G₀W₀'s and 3.8 narrower than one measured band gap, though 0.3 above one edge of absorption."}, "values": {"band_gap_eV": 10.4, "gap_type": "direct", "valence_top_at": "Γ", "conduction_bottom_at": "Γ", "least_direct_gap_eV": 10.4, "band_gap_with_spin_orbit_eV": 10.34}, "measured": ["Measured on Ar (fcc, Fm-3m): band gap 14.2 eV.", "Measured on Ar (solid, Fm-3m): band gap 14.16 eV.", "Measured on Ar (Fm-3m): band gap 14.16 eV (limit of the j=3/2 exciton series).", "Measured on Ar (solid, Fm-3m): band gap 14.16 eV (4.2 K, exciton absorption series limit).", "Measured on Ar (Fm-3m): band gap 14.2 eV (exciton series limit in absorption and reflection)."], "structure": {"cell": {"a": 3.666, "c": 5.987}, "sites": [["Ar", "2c", "1/3", "2/3", 0.25]], "relaxed_in": "r²SCAN+rVV10", "starting_structure": "a calculated one from the Materials Project"}, "ground_state": {"method": "r²SCAN+rVV10", "program": "dft", "energy_above_hull_meV_per_atom": 0, "band_gap_eV": 9.52, "magnetic_order": "none"}, "notes_on_the_results": {"notes": ["The gap with spin–orbit coupling is HSE06's, less the 0.06 eV that the coupling takes from the gap in r²SCAN on this structure."]}, "run_times": {"this_property": ["HSE06 single point with band energies (2 atoms, 100 k-points, bands at 3 k-points): 9 s on 16 vCPUs (Intel Xeon).", "r²SCAN single point, 2 runs (2 atoms): 4 s (196 k-points) and 5 s (700 k-points) on 4 vCPUs (Intel Xeon).", "r²SCAN single point with band energies, 2 runs (2 atoms, 196 k-points): 3 s (bands at 3 k-points) and 5 s (bands at 88 k-points) on 4 vCPUs (Intel Xeon).", "r²SCAN+SOC single point with band energies (2 atoms, 196 k-points, with a search for the band edges over many further k-points): 6 s on 4 vCPUs (Intel Xeon).", "Together these used 3.9 vCPU-minutes.", "Of these, the runs added for a study of the band edges with spin–orbit coupling (methods run: r²SCAN, r²SCAN+SOC) used 92 vCPU-seconds.", "A calculation may also rest on runs that weren't added for it."]}}